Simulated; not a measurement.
{"material": "amorphous Sn₆₄Mg₂₉Ga₇ oxide", "nominal_atomic_percent": {"Ga": 2.62, "Mg": 10.84, "O": 62.62, "Sn": 23.93}, "how_its_cells_were_made": "The learned potential PET-MAD-S 1.6 cooled 6 melts of about 99 atoms (starting temperature 3100 to 3800 K) at 69 to 220 K/ps, with its pressure corrected to DFT's, to 45% of their starting temperature, and then to 300 K in a few ps. VASP, in r²SCAN+rVV10 without spin, then relaxed each glass's atoms and volume at 0 K. Springs kept the hot anions from pairing. So fast a quench leaves more disorder than a real glass has, and the composition may really crystallise or unmix.", "cell": "Number 2 of 6. One cell's values scatter about the glass's.", "atoms_in_the_cell": {"Ga": 2, "Mg": 11, "O": 62, "Sn": 24}, "structure": {"method": "A learned potential's quench, last relaxed in r²SCAN+rVV10 by our DFT code.", "cubic_cell_side_angstrom": 10.639, "positions_angstrom": {"Ga": [[9.71, 8.76, 9.0], [6.86, 2.14, 6.28]], "Mg": [[7.39, 9.51, 0.87], [4.33, 3.71, 1.18], [1.74, 9.66, 1.3], [3.94, 10.3, 6.31], [10.53, 4.0, 10.11], [5.13, 7.56, 0.69], [9.18, 3.73, 6.71], [2.41, 7.68, 6.41], [9.89, 2.77, 4.3], [6.92, 6.72, 6.56], [5.44, 2.33, 8.9]], "O": [[4.95, 3.7, 4.35], [8.02, 9.35, 9.6], [0.48, 9.48, 2.78], [1.46, 6.89, 3.24], [2.59, 4.54, 2.49], [0.43, 9.78, 9.83], [5.45, 9.61, 0.19], [0.1, 4.27, 3.23], [0.14, 4.8, 5.84], [7.82, 3.39, 5.16], [3.34, 10.16, 2.41], [7.34, 2.61, 10.13], [0.68, 0.9, 1.22], [0.03, 4.42, 8.22], [8.82, 5.32, 10.33], [7.38, 0.49, 5.5], [5.96, 8.75, 3.76], [10.45, 2.22, 6.17], [8.14, 5.45, 3.1], [9.39, 10.57, 7.66], [4.05, 9.62, 8.17], [1.66, 1.53, 7.96], [1.59, 3.03, 10.61], [0.26, 7.31, 8.99], [6.47, 0.57, 8.51], [3.24, 2.13, 2.2], [8.14, 9.73, 2.87], [0.82, 1.69, 3.54], [5.27, 5.71, 6.98], [6.11, 0.93, 2.0], [6.32, 3.72, 1.96], [8.29, 5.42, 7.41], [3.57, 8.68, 5.29], [9.55, 7.33, 2.4], [2.4, 3.44, 5.33], [1.47, 9.31, 7.32], [0.64, 7.22, 5.73], [8.6, 1.73, 3.2], [0.65, 5.48, 0.71], [2.71, 10.62, 10.34], [9.01, 7.93, 7.42], [4.55, 2.18, 10.56], [6.21, 6.34, 4.5], [8.57, 7.8, 4.89], [2.84, 7.06, 8.21], [4.75, 0.68, 4.67], [5.19, 2.55, 6.9], [2.3, 0.51, 5.57], [10.09, 9.92, 5.18], [6.96, 7.61, 1.33], [3.8, 5.48, 0.14], [5.56, 7.31, 9.38], [6.56, 8.71, 6.87], [3.07, 4.26, 7.8], [4.13, 6.94, 2.31], [5.65, 4.35, 9.23], [8.55, 0.58, 0.7], [2.5, 8.06, 0.38], [7.9, 2.69, 7.76], [3.24, 5.98, 5.21], [9.54, 3.36, 1.25], [10.0, 2.04, 9.39]], "Sn": [[1.27, 2.94, 1.95], [5.92, 9.23, 8.78], [4.32, 0.53, 0.9], [2.27, 8.81, 9.11], [4.28, 5.8, 8.8], [1.35, 3.37, 7.1], [6.65, 4.41, 3.82], [7.58, 4.43, 9.11], [1.09, 1.17, 9.89], [7.7, 2.34, 1.43], [9.82, 0.3, 2.45], [4.44, 7.4, 4.17], [8.37, 9.43, 6.23], [10.29, 6.33, 7.36], [1.6, 5.15, 4.32], [6.42, 0.04, 3.76], [2.91, 0.96, 3.79], [10.56, 8.07, 4.06], [9.56, 5.4, 1.69], [7.58, 7.53, 3.16], [0.57, 0.32, 6.58], [4.23, 4.21, 6.1], [2.37, 6.29, 1.37], [8.34, 0.99, 9.18]]}}, "density": {"method": "The volume that VASP's r²SCAN+rVV10 gave after the learned potential's quench.", "known_error": "It was 4% from the measured density (root mean square) in 45 oxide glasses and dense films.", "g_per_cm3": 5.86}, "thermal_conductivity": {"method": "Calculated by the harmonic theory of Allen and Feldman, in r²SCAN+rVV10 without spin, by our plane-wave PAW DFT code. That relaxed the cell's atoms again at its volume, to 0.003 eV/Å, and found its force constants by perturbation theory, at 500 eV and Γ. They were interpolated to 4×4×4 wavevectors, with the long-ranged forces of the Born charges. A mode's diffusivity sums its couplings to the others by the heat flux, and we gave that sum's delta function a Gaussian's standard deviation of 1.2 meV, which is four spacings of the lower half of the modes. The modes have Bose–Einstein statistics, and the structure is frozen at every temperature. Anharmonicity, the long free paths of sound waves, any electrons' heat and a film's interfaces are left out.", "known_error": "It usually reads low, and it failed its check on films. For about 55 bulk oxide glasses at room temperature, it gave a median 0.8 of the measured value, and 0.65 to 1.1 for eight in ten. About a quarter of those were measured as diffusivities, which we multiplied by our own heat capacities. For 19 oxide and nitride films the median was 0.8 too, but that range was 0.5 to 1.6, and it predicted the changes between one laboratory's films no better than assuming none. In–Zn and In–Ga–Zn oxides read 0.45 to 0.75, and no oxide of Hf or Zr could be checked. Other temperatures are nearly unchecked, and the cold values can be much lower still, as Si₃N₄'s was at 100 K.", "at_300_k_w_per_m_k": 0.878, "along_x_y_and_z_at_300_k_w_per_m_k": [0.862, 0.889, 0.883], "by_temperature_w_per_m_k": {"100 K": 0.443, "150 K": 0.613, "200 K": 0.734, "250 K": 0.819, "300 K": 0.878, "400 K": 0.951, "500 K": 0.99, "600 K": 1.01}}, "dielectric_response": {"method": "Perturbation theory in r²SCAN+rVV10 by our DFT code, on a shifted 2×2×2 mesh, with the ions' part from the harmonic modes at Γ. One soft mode can dominate that part in a cell.", "known_error": "These weren't themselves checked against measurements. In 356 oxide cells both constants were a median 2% above those of a method in VASP, whose static constant erred by about 25% against measured oxides. That one was 1.6 to 1.8 times too high for five of nine films with much La or Zr, and only 0.4 to 0.6 of the four highest measured constants, those of Nb₂O₅, SrTa₂O₆, LaLuO₃ and a bismuth borate.", "electronic_dielectric_constant": 3.95, "static_dielectric_constant": 13.8, "mean_born_charges_e": {"Ga": 2.95, "Mg": 2.11, "O": -2.03, "Sn": 4.03}}, "notes_on_the_results": {"remarks": ["1 of the 6 melts showed Bragg peaks at first, and ended amorphous only when cooled again, faster."]}, "run_times": ["r²SCAN+rVV10 relaxation, perturbation theory with a field and Allen–Feldman sums in our DFT code (99 atoms): 590 s on 16 vCPUs (AMD EPYC)."]}